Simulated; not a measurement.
{"material": "amorphous SiO₂/largely crystalline HfO₂ with an oxide layer of 75% C and 25% La", "family": "dipole layers between amorphous silica and largely crystalline hafnia", "design": {"dopant": "La", "codopant": "C", "share": 75}, "added_cations_1e14_per_cm2": {"C": 5.44, "La": 1.81}, "method": "Learned potentials made this structure. NEP89 quenched the two films, and PET-MAD relaxed them, and then, with every mass set to 25 u, melted the middle of the stack at 5000 K, held it at 3200 K for 4.5 ps, cooled it to 1400 K in 9 ps and then to 100 K, and relaxed it. r²SCAN at 500 eV (PAW, Γ point, dipole correction) then relaxed it for up to 12 steps, towards 0.12 eV/Å. Atoms tagged 0 stayed where the potentials put them, and those tagged 2 moved as one body. The undoped stacks' and crystalline oxides' values were calculated beforehand in the DFT code, with the same PAW files. A threshold shift is the vacuum step of a blank, which is the same stack with a layer of HfO₂, less this stack's. In trials with C alone, no chain of bonds joined the silica to the hafnia in 12 of 16 cells. The shift of such a cell is that of two separate faces with the oxide between them, and not of a bonded gate stack. About half of the carbon was free CO₂.", "check_against_measurements": "This method missed its check: for six elements, differences between mean shifts were 0.32 V off, where 0.25 was allowed and predicting no change gives 0.44. That supports a large change's direction, and not its size. The other quantities are unchecked.", "limits": "There is no silicon channel, gate metal or fixed charge, and the layer was put at the interface by hand. The potentials have no explicit long-range electrostatics. PET-MAD's energies favour large dipoles more than r²SCAN's do, so it probably exaggerates differences between layers. The slab's free faces can set its gap. The melt's height is fixed by an assumed volume for each oxide, which the added thickness mostly repeats.", "note": "This is one small glass. Its step scatters from glass to glass by 0.6 to 1.2 V, depending on the layer, so only the mean of many is a prediction. A state's shares are as the DFT code divides it among the atoms, and another division would give other shares.", "zero_of_the_shifts": "The blank only adds HfO₂ to HfO₂, which should shift nothing, yet its vacuum step lies 0.26 ± 0.05 V from that of the stack with no layer, for an unknown cause. So the zero of these shifts is unsure by about that much, and those from the blank were mostly more negative than the measured ones.", "r2SCAN": {"vacuum_step_hafnia_less_silica_eV": -1.421, "slab_gap_eV": 3.616, "highest_filled_state_shares": {"O": 0.93, "Si": 0.0, "Hf": 0.0, "C": 0.01, "La": 0.05}, "lowest_empty_state_shares": {"O": 0.4, "Si": 0.0, "Hf": 0.6, "C": 0.0, "La": 0.0}, "threshold_shift_V": -0.002, "largest_force_left_eV_per_angstrom": 3.413, "dopants": {"C": {"effective_coordination_number": 2.6, "oxygen_bond_angstrom": 1.246, "share_of_its_oxygens_on_Si": 0.06, "share_of_its_oxygens_on_Hf": 0.38}, "La": {"effective_coordination_number": 5.47, "oxygen_bond_angstrom": 2.442, "share_of_its_oxygens_on_Si": 0.09, "share_of_its_oxygens_on_Hf": 0.27}}, "Si_O_Si_bridges": 47, "oxygens_on_one_Si": 2, "O_O_bonds": 0}, "structure_from_the_learned_potentials": {"cell_angstrom": [10.5, 10.5, 30.0], "elements": "O O Si O O O O O O Si Si O Si Si Si O O O Si O O O Si O O O Si Si O O Si O O O Si O Si O O Si O O O O O Si O Si O Si Si O O Si Si Si O O O O O Si O O O O Si Si O O O O Hf Hf O Hf O O Hf O Hf O O Hf Hf O Hf O Hf O O O O O O Hf O O O O O Hf O Hf O O Hf Hf O O Hf O O O O O O O O O Hf O O O O Hf O O Hf Hf Hf O O Hf O Hf Hf O O O O O Hf O O O O C C La O O O O O C O C La C C O O O O O O", "tags": "10000100011111010100010000011110100100011101110110011100100100010010101011121212111122212122221111112211112121212221212212112212111122222222112211111111111111111111111", "positions_angstrom": [[5.433, 4.03, 10.094], [2.27, 1.735, 8.311], [4.449, 5.534, 6.114], [8.019, 7.15, 5.121], [8.524, 3.012, 6.346], [0.738, 4.555, 10.358], [5.318, 6.712, 5.373], [0.569, 9.319, 8.561], [6.514, 10.289, 7.611], [2.837, 0.824, 9.528], [1.141, 7.51, 11.892], [5.97, 9.621, 11.994], [8.789, 1.196, 11.338], [0.934, 0.076, 12.005], [6.81, 8.898, 8.429], [9.373, 8.228, 18.984], [5.598, 1.404, 5.748], [8.337, 9.018, 9.035], [6.651, 0.181, 6.013], [6.735, 7.722, 7.319], [9.37, 0.597, 7.765], [4.017, 4.272, 12.089], [8.494, 4.187, 7.458], [1.124, 5.967, 8.237], [9.398, 8.479, 6.812], [2.342, 7.92, 7.09], [1.857, 1.486, 6.723], [9.727, 3.982, 10.101], [3.826, 1.921, 10.25], [9.936, 0.071, 11.319], [8.691, 6.299, 11.892], [7.057, 4.287, 8.158], [4.875, 6.994, 11.696], [2.818, 5.676, 6.02], [5.484, 4.293, 8.503], [2.379, 6.527, 12.49], [4.62, 2.615, 6.246], [8.17, 0.663, 5.576], [8.886, 5.684, 7.042], [6.545, 0.679, 11.849], [1.0, 1.105, 13.207], [5.906, 8.449, 9.698], [1.88, 10.378, 6.492], [1.304, 9.009, 12.45], [9.417, 2.655, 10.983], [1.567, 5.817, 9.745], [4.791, 5.529, 7.709], [3.675, 5.85, 11.636], [7.428, 0.845, 10.444], [1.972, 9.331, 7.725], [1.638, 6.504, 6.77], [10.12, 7.027, 12.189], [7.899, 1.041, 12.745], [6.054, 8.1, 11.281], [9.27, 1.555, 6.442], [6.573, 7.714, 5.699], [1.245, 7.306, 10.307], [0.367, 1.914, 6.164], [4.869, 4.063, 5.514], [8.774, 5.217, 10.661], [4.868, 2.918, 7.848], [9.285, 6.987, 6.16], [3.149, 9.836, 8.717], [7.471, 7.351, 11.628], [9.59, 3.572, 8.486], [6.321, 9.27, 5.226], [4.652, 3.022, 11.126], [9.541, 9.507, 8.068], [1.906, 0.401, 10.754], [3.066, 2.214, 5.926], [3.136, 5.626, 10.104], [0.346, 6.641, 5.768], [4.75, 4.303, 20.779], [8.259, 4.428, 20.646], [4.839, 8.12, 19.11], [3.132, 0.665, 23.342], [6.658, 0.351, 21.214], [8.381, 9.756, 22.863], [4.892, 9.547, 20.663], [6.63, 7.351, 24.876], [10.145, 1.293, 19.301], [1.09, 2.669, 19.663], [10.129, 5.14, 21.088], [6.852, 1.463, 19.478], [10.131, 5.912, 23.353], [3.127, 4.538, 24.827], [8.385, 3.248, 24.449], [7.833, 9.371, 16.154], [4.883, 8.499, 24.447], [3.169, 0.352, 21.215], [1.383, 7.028, 23.061], [4.88, 1.783, 23.056], [4.882, 7.03, 23.058], [3.129, 9.789, 24.81], [3.076, 8.383, 20.795], [8.593, 9.314, 20.819], [8.747, 2.633, 19.944], [0.53, 9.586, 15.82], [6.991, 7.526, 17.268], [10.156, 0.403, 21.18], [10.13, 7.35, 24.876], [3.132, 5.912, 23.353], [1.422, 0.172, 19.193], [1.463, 4.336, 20.741], [4.934, 0.58, 19.298], [9.643, 1.767, 17.342], [6.63, 5.915, 23.35], [2.972, 1.577, 19.555], [10.135, 2.098, 24.87], [3.204, 3.052, 20.998], [8.382, 8.502, 24.448], [6.504, 5.658, 21.211], [8.386, 4.507, 22.87], [1.386, 1.782, 23.051], [1.377, 9.754, 22.863], [6.344, 3.169, 20.424], [6.634, 9.794, 24.819], [10.197, 8.338, 21.382], [4.887, 9.755, 22.864], [10.136, 4.54, 24.827], [1.312, 9.37, 20.83], [3.131, 2.095, 24.876], [6.817, 8.318, 20.648], [8.511, 2.55, 15.637], [4.877, 4.504, 22.87], [4.881, 3.248, 24.451], [1.928, 0.8, 16.203], [6.632, 4.541, 24.821], [3.12, 6.952, 19.272], [6.447, 6.772, 19.418], [3.09, 4.516, 17.387], [4.791, 5.547, 19.15], [8.38, 7.031, 23.059], [10.133, 0.663, 23.343], [6.631, 2.101, 24.872], [1.382, 8.498, 24.447], [6.631, 0.665, 23.344], [3.134, 7.348, 24.879], [10.131, 9.792, 24.818], [8.383, 1.782, 23.056], [3.027, 6.575, 17.23], [3.095, 5.705, 21.183], [1.384, 3.247, 24.449], [1.382, 4.503, 22.868], [3.827, 2.961, 18.399], [8.498, 5.496, 13.325], [10.442, 6.892, 17.592], [10.425, 7.644, 18.593], [9.426, 5.806, 14.304], [1.24, 7.286, 15.704], [6.291, 3.873, 14.364], [7.39, 2.01, 17.498], [5.531, 1.963, 12.035], [2.692, 9.193, 16.033], [1.984, 5.128, 18.995], [5.704, 4.241, 15.269], [5.094, 4.643, 16.188], [7.428, 8.452, 16.701], [0.489, 2.342, 15.087], [8.473, 2.117, 16.802], [1.735, 10.046, 16.018], [10.362, 4.989, 14.504], [7.953, 5.542, 19.081], [1.934, 3.893, 16.046], [9.312, 6.902, 14.892], [8.387, 0.118, 19.237], [1.103, 7.881, 19.207]]}, "structure_after_r2SCAN": {"cell_angstrom": [10.5, 10.5, 30.0], "elements": "O O Si O O O O O O Si Si O Si Si Si O O O Si O O O Si O O O Si Si O O Si O O O Si O Si O O Si O O O O O Si O Si O Si Si O O Si Si Si O O O O O Si O O O O Si Si O O O O Hf Hf O Hf O O Hf O Hf O O Hf Hf O Hf O Hf O O O O O O Hf O O O O O Hf O Hf O O Hf Hf O O Hf O O O O O O O O O Hf O O O O Hf O O Hf Hf Hf O O Hf O Hf Hf O O O O O Hf O O O O C C La O O O O O C O C La C C O O O O O O", "tags": "10000100011111010100010000011110100100011101110110011100100100010010101011121212111122212122221111112211112121212221212212112212111122222222112211111111111111111111111", "positions_angstrom": [[5.391, 4.022, 10.091], [2.27, 1.735, 8.311], [4.449, 5.534, 6.114], [8.019, 7.15, 5.121], [8.524, 3.012, 6.346], [0.773, 4.383, 10.322], [5.318, 6.712, 5.373], [0.569, 9.319, 8.561], [6.514, 10.289, 7.611], [2.794, 0.81, 9.545], [0.891, 7.322, 12.037], [5.93, 9.621, 11.981], [8.693, 1.166, 11.147], [0.646, -0.064, 11.781], [6.81, 8.898, 8.429], [8.307, 6.966, 19.008], [5.598, 1.404, 5.748], [8.33, 9.016, 9.027], [6.651, 0.181, 6.013], [6.735, 7.722, 7.319], [9.37, 0.597, 7.765], [3.926, 4.293, 12.046], [8.494, 4.187, 7.458], [1.124, 5.967, 8.237], [9.398, 8.479, 6.812], [2.342, 7.92, 7.09], [1.857, 1.486, 6.723], [9.723, 3.949, 10.073], [3.771, 1.904, 10.292], [9.764, -0.003, 10.854], [8.535, 6.155, 11.842], [7.057, 4.287, 8.158], [4.829, 7.007, 11.694], [2.818, 5.676, 6.02], [5.484, 4.293, 8.503], [2.282, 6.493, 12.498], [4.62, 2.615, 6.246], [8.17, 0.663, 5.576], [8.886, 5.684, 7.042], [6.466, 0.684, 11.827], [0.384, 0.926, 13.007], [5.889, 8.451, 9.686], [1.88, 10.378, 6.492], [0.918, 8.901, 12.288], [9.294, 2.648, 10.925], [1.455, 5.755, 9.771], [4.791, 5.529, 7.709], [3.593, 5.896, 11.639], [7.243, 0.907, 10.376], [1.972, 9.331, 7.725], [1.638, 6.504, 6.77], [9.958, 6.64, 12.581], [7.919, 0.959, 12.636], [6.016, 8.098, 11.269], [9.27, 1.555, 6.442], [6.573, 7.714, 5.699], [0.792, 7.064, 10.449], [0.367, 1.914, 6.164], [4.869, 4.063, 5.514], [8.833, 5.263, 10.51], [4.868, 2.918, 7.848], [9.285, 6.987, 6.16], [3.149, 9.836, 8.717], [7.464, 7.368, 11.575], [9.59, 3.572, 8.486], [6.321, 9.27, 5.226], [4.599, 3.032, 11.132], [9.541, 9.507, 8.068], [1.837, 0.36, 10.75], [3.066, 2.214, 5.926], [3.04, 5.768, 10.109], [0.346, 6.641, 5.768], [3.711, 3.079, 20.787], [7.203, 3.162, 20.634], [3.802, 6.876, 19.112], [2.081, -0.614, 23.327], [5.617, -0.908, 21.195], [7.33, 8.478, 22.848], [3.847, 8.305, 20.652], [5.579, 6.073, 24.862], [9.07, 0.056, 19.224], [0.004, 1.43, 19.692], [9.072, 3.884, 21.073], [5.794, 0.223, 19.465], [9.08, 4.634, 23.338], [2.076, 3.259, 24.812], [7.334, 1.969, 24.435], [6.555, 8.292, 16.192], [3.832, 7.22, 24.433], [2.105, -0.889, 21.205], [0.332, 5.75, 23.046], [3.829, 0.504, 23.042], [3.831, 5.752, 23.044], [2.078, 8.51, 24.795], [2.028, 7.159, 20.787], [7.549, 8.073, 20.792], [7.683, 1.357, 19.964], [-0.911, 7.971, 16.148], [5.965, 6.322, 17.274], [9.104, -0.856, 21.128], [9.079, 6.072, 24.861], [2.081, 4.633, 23.339], [0.371, -1.042, 19.144], [0.411, 3.102, 20.719], [3.871, -0.661, 19.298], [8.54, 0.772, 17.339], [5.58, 4.636, 23.336], [1.902, 0.353, 19.547], [9.084, 0.819, 24.855], [2.169, 1.826, 20.966], [7.331, 7.223, 24.433], [5.452, 4.414, 21.196], [7.336, 3.228, 22.856], [0.335, 0.503, 23.036], [0.326, 8.475, 22.848], [5.277, 1.924, 20.413], [5.583, 8.515, 24.805], [9.15, 7.099, 21.385], [3.836, 8.476, 22.849], [9.085, 3.262, 24.813], [0.249, 8.137, 20.802], [2.081, 0.816, 24.862], [5.775, 7.066, 20.637], [7.346, 1.563, 15.681], [3.826, 3.226, 22.856], [3.83, 1.969, 24.437], [0.168, -0.624, 15.64], [5.581, 3.262, 24.807], [2.071, 5.726, 19.284], [5.41, 5.519, 19.407], [2.104, 3.358, 17.359], [3.75, 4.286, 19.115], [7.329, 5.752, 23.044], [9.082, -0.616, 23.329], [5.58, 0.822, 24.858], [0.331, 7.219, 24.433], [5.58, -0.613, 23.33], [2.083, 6.07, 24.864], [9.08, 8.513, 24.804], [7.332, 0.503, 23.042], [1.993, 5.413, 17.249], [2.055, 4.468, 21.18], [0.333, 1.968, 24.434], [0.331, 3.224, 22.853], [2.681, 1.67, 18.274], [7.846, 5.055, 12.882], [9.351, 5.527, 17.714], [9.354, 6.347, 18.637], [8.369, 4.906, 14.132], [0.077, 5.773, 15.719], [5.738, 3.752, 14.429], [6.291, 0.888, 17.53], [5.486, 1.982, 12.064], [1.113, 7.868, 15.177], [1.003, 3.877, 18.989], [4.945, 3.609, 15.292], [4.144, 3.556, 16.151], [6.287, 7.32, 16.736], [-0.651, 1.454, 14.928], [7.356, 1.084, 16.829], [0.128, 8.591, 15.653], [9.256, 3.985, 14.299], [6.872, 4.242, 19.054], [0.798, 2.98, 16.034], [8.074, 5.723, 15.01], [7.329, -1.121, 19.187], [0.04, 6.626, 19.221]]}, "run_times": ["melt and quench of 2 cells with the learned potential PET-MAD, 64 runs (167 atoms): 2,798 to 6,594 s each on 4 vCPUs (AMD EPYC, Intel Xeon).", "r²SCAN relaxation, 121 runs (167 atoms): 194 to 1,022 s each on 16 vCPUs (AMD EPYC, Intel Xeon).", "HSE06 single point, 4 runs (167 atoms): 457 to 934 s each on 16 vCPUs (AMD EPYC, Intel Xeon)."]}